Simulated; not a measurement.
{"material": "amorphous Al₀.₆P₀.₄O₁.₁₆N₀.₅ on 4H-SiC", "family": "amorphous insulators on GaN and silicon carbide", "design": {"channel": "4H-SiC", "host": "Al", "guest": "P", "share": 0.4, "nitrogen": 0.3}, "what": "one periodic stack of amorphous Al₀.₆P₀.₄O₁.₁₆N₀.₅ and 4H-SiC(0001), with two interfaces", "formula": "Al27C120H24N25O60P18Si120", "method": "Quenched from the melt with the learned potential PET-MAD, and partly relaxed in r²SCAN with the channel's inner planes held. The barriers use this stack's line-up, HSE06 edges for the channel, and dielectric-dependent PBE0 edges for the vibrating glass. The channel is two mirrored halves, whose backs are capped with hydrogen and face each other across a gap.", "check_against_measurements": {"summary": "Barriers for holes were compared with 18 photoemission values from three groups, mostly of simple oxides on GaN. A change of insulator within one group's values was 0.63 eV off, against 1.03 eV for predicting no change, but among the metal oxides alone it was hardly better than predicting no change. Barriers for electrons failed the same check (1.6 eV off, no better than no change), and oxynitrides, the interface's own dipole and the other properties are unchecked.", "properties": {"barrier for holes": {"bar": "missed, with an error in a change of 0.63 eV, where 0.5 was allowed and predicting no change gives 1.03", "least_change_taken_as_resolved": "0.65 eV"}}, "failed": {"barrier for electrons": "an error in a change of 1.63 eV, against a bar of 0.50 and 1.60 for predicting no change"}}, "known_limit": "Against 12 measured cases on GaN and SiC, ten of this method's conduction edges were within about 0.8 eV, as often high as low. MgO's was about 3 eV too low, and that of an oxide of Al and Ti 1.5 eV too high. So a change in the barrier for electrons between insulators was no better than predicting none.", "caveats": ["By our own rule, a cell is partly crystallised if its cations' strongest Bragg peak is over half a perfect crystal's. Glassy ones have 0.15 to 0.4 of it, and some lie between.", "The hybrid's gaps of these glasses can miss those of real films by about 2 eV either way. Silica's is 9.9 eV against a measured 8.9 (Afanas'ev and Stesmans, 2000), and MgO's barriers on GaN are 2.3 eV for holes and 0.1 for electrons, against a measured 1.2 and 2.8 (Supardan and colleagues, 2019)."], "against_photoemission": "This very pair wasn't compared. In the check's Al₂O₃ on 4H-SiC, the insulator's conduction edge over the channel's valence edge is 0.82 eV below one group's measured value, and the barrier for holes is 0.71 eV above one group's measured value. Nitrogen moves the valence edge, and this design may miss by another amount.", "quench_ps": 13.8, "partly_crystallised": false, "strongest_bragg_peak_of_the_cations": 0.167, "barriers_ev": {"electrons": 2.263, "holes": 1.346}, "r2scan_gap_at_one_k_point_ev": 0.04, "largest_force_left_ev_angstrom": 0.069, "structure_from_learned_potential": {"lattice_angstrom": [[9.228, 5.328, 0.0], [-9.228, 5.328, 0.0], [0.0, 0.0, 46.595]], "sites_fractional": [["Si", 0.0006, 0.5027, 0.5873], ["Si", 0.1703, 0.8344, 0.5885], ["Si", 0.0072, 0.0036, 0.5876], ["Si", 0.1705, 0.3335, 0.5862], ["Si", 0.3423, 0.669, 0.5877], ["Si", 0.3377, 0.1661, 0.5876], ["Si", 0.4972, 0.4985, 0.5908], ["Si", 0.6751, 0.837, 0.5883], ["Si", 0.5024, 0.0003, 0.5881], ["Si", 0.6708, 0.336, 0.5892], ["Si", 0.8347, 0.6607, 0.5874], ["Si", 0.8374, 0.1704, 0.5898], ["C", 0.1717, 0.6677, 0.5755], ["C", 0.3371, 0.0005, 0.5742], ["C", 0.1714, 0.1667, 0.5738], ["C", 0.3358, 0.5012, 0.574], ["C", 0.5074, 0.8367, 0.5748], ["C", 0.5025, 0.3349, 0.5758], ["C", 0.6681, 0.666, 0.5763], ["C", 0.8392, 0.0045, 0.5754], ["C", 0.6698, 0.167, 0.576], ["C", 0.8354, 0.4993, 0.5728], ["C", 0.0009, 0.8325, 0.5753], ["C", 0.0015, 0.3345, 0.5754], ["Si", 0.1675, 0.6667, 0.5344], ["Si", 0.3341, 0.0002, 0.5339], ["Si", 0.1676, 0.1665, 0.5336], ["Si", 0.334, 0.5003, 0.5339], ["Si", 0.5014, 0.834, 0.5341], ["Si", 0.5005, 0.334, 0.5348], ["Si", 0.6664, 0.666, 0.5347], ["Si", 0.8341, 0.0011, 0.5343], ["Si", 0.6673, 0.1668, 0.5346], ["Si", 0.8333, 0.4998, 0.5334], ["Si", 1.0, 0.833, 0.5343], ["Si", 0.9995, 0.3333, 0.5342], ["C", 0.1667, 0.5, 0.5207], ["C", 0.3333, 0.8333, 0.5207], ["C", 0.1667, 1.0, 0.5207], ["C", 0.3333, 0.3333, 0.5207], ["C", 0.5, 0.6667, 0.5207], ["C", 0.5, 0.1667, 0.5207], ["C", 0.6667, 0.5, 0.5207], ["C", 0.8333, 0.8333, 0.5207], ["C", 0.6667, 1.0, 0.5207], ["C", 0.8333, 0.3333, 0.5207], ["C", 0.0, 0.6667, 0.5207], ["C", 0.0, 0.1667, 0.5207], ["Si", 0.1667, 0.5, 0.4801], ["Si", 0.3333, 0.8333, 0.4801], ["Si", 0.1667, 1.0, 0.4801], ["Si", 0.3333, 0.3333, 0.4801], ["Si", 0.5, 0.6667, 0.4801], ["Si", 0.5, 0.1667, 0.4801], ["Si", 0.6667, 0.5, 0.4801], ["Si", 0.8333, 0.8333, 0.4801], ["Si", 0.6667, 1.0, 0.4801], ["Si", 0.8333, 0.3333, 0.4801], ["Si", 0.0, 0.6667, 0.4801], ["Si", 0.0, 0.1667, 0.4801], ["C", 0.1667, 0.6667, 0.4665], ["C", 0.3333, 0.0, 0.4665], ["C", 0.1667, 0.1667, 0.4665], ["C", 0.3333, 0.5, 0.4665], ["C", 0.5, 0.8333, 0.4665], ["C", 0.5, 0.3333, 0.4665], ["C", 0.6667, 0.6667, 0.4665], ["C", 0.8333, 0.0, 0.4665], ["C", 0.6667, 0.1667, 0.4665], ["C", 0.8333, 0.5, 0.4665], ["C", 0.0, 0.8333, 0.4665], ["C", 0.0, 0.3333, 0.4665], ["Si", 0.1667, 0.6667, 0.426], ["Si", 0.3333, 0.0, 0.426], ["Si", 0.1667, 0.1667, 0.426], ["Si", 0.3333, 0.5, 0.426], ["Si", 0.5, 0.8333, 0.426], ["Si", 0.5, 0.3333, 0.426], ["Si", 0.6667, 0.6667, 0.426], ["Si", 0.8333, 0.0, 0.426], ["Si", 0.6667, 0.1667, 0.426], ["Si", 0.8333, 0.5, 0.426], ["Si", 0.0, 0.8333, 0.426], ["Si", 0.0, 0.3333, 0.426], ["C", 1.0, 0.5, 0.4126], ["C", 0.1667, 0.8333, 0.4126], ["C", 0.0, 0.0, 0.4126], ["C", 0.1667, 0.3333, 0.4126], ["C", 0.3333, 0.6667, 0.4126], ["C", 0.3333, 0.1667, 0.4126], ["C", 0.5, 0.5, 0.4126], ["C", 0.6667, 0.8333, 0.4126], ["C", 0.5, 1.0, 0.4126], ["C", 0.6667, 0.3333, 0.4126], ["C", 0.8333, 0.6667, 0.4126], ["C", 0.8333, 0.1667, 0.4126], ["Si", 1.0, 0.5, 0.372], ["Si", 0.1667, 0.8333, 0.372], ["Si", 0.0, 0.0, 0.372], ["Si", 0.1667, 0.3333, 0.372], ["Si", 0.3333, 0.6667, 0.372], ["Si", 0.3333, 0.1667, 0.372], ["Si", 0.5, 0.5, 0.372], ["Si", 0.6667, 0.8333, 0.372], ["Si", 0.5, 1.0, 0.372], ["Si", 0.6667, 0.3333, 0.372], ["Si", 0.8333, 0.6667, 0.372], ["Si", 0.8333, 0.1667, 0.372], ["C", 0.1667, 0.6667, 0.3585], ["C", 0.3333, 0.0, 0.3585], ["C", 0.1667, 0.1667, 0.3585], ["C", 0.3333, 0.5, 0.3585], ["C", 0.5, 0.8333, 0.3585], ["C", 0.5, 0.3333, 0.3585], ["C", 0.6667, 0.6667, 0.3585], ["C", 0.8333, 0.0, 0.3585], ["C", 0.6667, 0.1667, 0.3585], ["C", 0.8333, 0.5, 0.3585], ["C", 0.0, 0.8333, 0.3585], ["C", 0.0, 0.3333, 0.3585], ["H", 0.1667, 0.6667, 0.3355], ["H", 0.3333, 0.0, 0.3355], ["H", 0.1667, 0.1667, 0.3355], ["H", 0.3333, 0.5, 0.3355], ["H", 0.5, 0.8333, 0.3355], ["H", 0.5, 0.3333, 0.3355], ["H", 0.6667, 0.6667, 0.3355], ["H", 0.8333, 0.0, 0.3355], ["H", 0.6667, 0.1667, 0.3355], ["H", 0.8333, 0.5, 0.3355], ["H", 0.0, 0.8333, 0.3355], ["H", 0.0, 0.3333, 0.3355], ["Si", 0.9998, 0.5073, 0.9987], ["Si", 0.168, 0.8435, 0.9982], ["Si", 0.997, 0.0048, 0.0005], ["Si", 0.1648, 0.335, 0.0018], ["Si", 0.3305, 0.6721, 0.0003], ["Si", 0.3328, 0.1719, 0.9984], ["Si", 0.4877, 0.4966, 0.999], ["Si", 0.6581, 0.8327, 0.0013], ["Si", 0.4989, 0.0061, 0.0011], ["Si", 0.6672, 0.3445, 0.9962], ["Si", 0.8209, 0.6682, 0.9982], ["Si", 0.8351, 0.1716, 0.0008], ["C", 0.1636, 0.6729, 0.0129], ["C", 0.3326, 0.0067, 0.0137], ["C", 0.165, 0.1677, 0.0146], ["C", 0.3278, 0.5027, 0.0143], ["C", 0.4969, 0.8384, 0.0151], ["C", 0.4985, 0.3365, 0.013], ["C", 0.6565, 0.6655, 0.0138], ["C", 0.8289, 0.0014, 0.0139], ["C", 0.6688, 0.1756, 0.012], ["C", 0.8333, 0.5066, 0.0125], ["C", 0.9949, 0.8356, 0.0117], ["C", 0.9992, 0.3394, 0.0137], ["Si", 0.1658, 0.6678, 0.0534], ["Si", 0.333, 0.0014, 0.0537], ["Si", 0.167, 0.1665, 0.0543], ["Si", 0.3328, 0.5005, 0.0542], ["Si", 0.4994, 0.8339, 0.0545], ["Si", 0.5001, 0.3339, 0.0532], ["Si", 0.6646, 0.6656, 0.0538], ["Si", 0.8325, 0.0, 0.0542], ["Si", 0.6673, 0.1691, 0.0532], ["Si", 0.8333, 0.5012, 0.053], ["Si", 0.9991, 0.8334, 0.053], ["Si", 0.0, 0.3349, 0.0541], ["C", 0.1667, 0.5, 0.0674], ["C", 0.3333, 0.8333, 0.0674], ["C", 0.1667, 1.0, 0.0674], ["C", 0.3333, 0.3333, 0.0674], ["C", 0.5, 0.6667, 0.0674], ["C", 0.5, 0.1667, 0.0674], ["C", 0.6667, 0.5, 0.0674], ["C", 0.8333, 0.8333, 0.0674], ["C", 0.6667, 1.0, 0.0674], ["C", 0.8333, 0.3333, 0.0674], ["C", 0.0, 0.6667, 0.0674], ["C", 0.0, 0.1667, 0.0674], ["Si", 0.1667, 0.5, 0.1081], ["Si", 0.3333, 0.8333, 0.1081], ["Si", 0.1667, 1.0, 0.1081], ["Si", 0.3333, 0.3333, 0.1081], ["Si", 0.5, 0.6667, 0.1081], ["Si", 0.5, 0.1667, 0.1081], ["Si", 0.6667, 0.5, 0.1081], ["Si", 0.8333, 0.8333, 0.1081], ["Si", 0.6667, 1.0, 0.1081], ["Si", 0.8333, 0.3333, 0.1081], ["Si", 0.0, 0.6667, 0.1081], ["Si", 0.0, 0.1667, 0.1081], ["C", 0.1667, 0.6667, 0.1216], ["C", 0.3333, 0.0, 0.1216], ["C", 0.1667, 0.1667, 0.1216], ["C", 0.3333, 0.5, 0.1216], ["C", 0.5, 0.8333, 0.1216], ["C", 0.5, 0.3333, 0.1216], ["C", 0.6667, 0.6667, 0.1216], ["C", 0.8333, 0.0, 0.1216], ["C", 0.6667, 0.1667, 0.1216], ["C", 0.8333, 0.5, 0.1216], ["C", 0.0, 0.8333, 0.1216], ["C", 0.0, 0.3333, 0.1216], ["Si", 0.1667, 0.6667, 0.1621], ["Si", 0.3333, 0.0, 0.1621], ["Si", 0.1667, 0.1667, 0.1621], ["Si", 0.3333, 0.5, 0.1621], ["Si", 0.5, 0.8333, 0.1621], ["Si", 0.5, 0.3333, 0.1621], ["Si", 0.6667, 0.6667, 0.1621], ["Si", 0.8333, 0.0, 0.1621], ["Si", 0.6667, 0.1667, 0.1621], ["Si", 0.8333, 0.5, 0.1621], ["Si", 0.0, 0.8333, 0.1621], ["Si", 0.0, 0.3333, 0.1621], ["C", 1.0, 0.5, 0.1755], ["C", 0.1667, 0.8333, 0.1755], ["C", 0.0, 0.0, 0.1755], ["C", 0.1667, 0.3333, 0.1755], ["C", 0.3333, 0.6667, 0.1755], ["C", 0.3333, 0.1667, 0.1755], ["C", 0.5, 0.5, 0.1755], ["C", 0.6667, 0.8333, 0.1755], ["C", 0.5, 1.0, 0.1755], ["C", 0.6667, 0.3333, 0.1755], ["C", 0.8333, 0.6667, 0.1755], ["C", 0.8333, 0.1667, 0.1755], ["Si", 1.0, 0.5, 0.2161], ["Si", 0.1667, 0.8333, 0.2161], ["Si", 0.0, 0.0, 0.2161], ["Si", 0.1667, 0.3333, 0.2161], ["Si", 0.3333, 0.6667, 0.2161], ["Si", 0.3333, 0.1667, 0.2161], ["Si", 0.5, 0.5, 0.2161], ["Si", 0.6667, 0.8333, 0.2161], ["Si", 0.5, 1.0, 0.2161], ["Si", 0.6667, 0.3333, 0.2161], ["Si", 0.8333, 0.6667, 0.2161], ["Si", 0.8333, 0.1667, 0.2161], ["C", 0.1667, 0.6667, 0.2297], ["C", 0.3333, 0.0, 0.2297], ["C", 0.1667, 0.1667, 0.2297], ["C", 0.3333, 0.5, 0.2297], ["C", 0.5, 0.8333, 0.2297], ["C", 0.5, 0.3333, 0.2297], ["C", 0.6667, 0.6667, 0.2297], ["C", 0.8333, 0.0, 0.2297], ["C", 0.6667, 0.1667, 0.2297], ["C", 0.8333, 0.5, 0.2297], ["C", 0.0, 0.8333, 0.2297], ["C", 0.0, 0.3333, 0.2297], ["H", 0.1667, 0.6667, 0.2526], ["H", 0.3333, 0.0, 0.2526], ["H", 0.1667, 0.1667, 0.2526], ["H", 0.3333, 0.5, 0.2526], ["H", 0.5, 0.8333, 0.2526], ["H", 0.5, 0.3333, 0.2526], ["H", 0.6667, 0.6667, 0.2526], ["H", 0.8333, 0.0, 0.2526], ["H", 0.6667, 0.1667, 0.2526], ["H", 0.8333, 0.5, 0.2526], ["H", 0.0, 0.8333, 0.2526], ["H", 0.0, 0.3333, 0.2526], ["O", 0.3578, 0.8514, 0.6642], ["Al", 0.6842, 0.1164, 0.7117], ["Al", 0.5067, 0.8359, 0.6436], ["N", 0.8322, 0.1769, 0.8396], ["O", 0.3081, 0.325, 0.7664], ["O", 0.2862, 0.0588, 0.7363], ["O", 0.7205, 0.1371, 0.6742], ["O", 0.2481, 0.0332, 0.9081], ["O", 0.4008, 0.8517, 0.8648], ["O", 0.0274, 0.4615, 0.9094], ["O", 0.5763, 0.8031, 0.6745], ["N", 0.1109, 0.3469, 0.8731], ["N", 0.3664, 0.159, 0.8605], ["O", 0.9283, 0.8074, 0.6646], ["N", 0.7779, 0.4079, 0.8401], ["O", 0.0678, 0.0979, 0.7624], ["N", 0.6777, 0.369, 0.9608], ["O", 0.2792, 0.5973, 0.8928], ["Al", 0.5977, 0.655, 0.9417], ["O", 0.1798, 0.8457, 0.6228], ["Al", 0.4826, 0.8406, 0.9491], ["O", 0.3247, 0.1471, 0.6235], ["O", 0.6086, 0.6677, 0.7266], ["O", 0.6893, 0.8541, 0.6244], ["P", 0.4455, 0.0974, 0.74], ["O", 0.8287, 0.5404, 0.7266], ["Al", 0.5542, 0.7862, 0.711], ["P", 0.1562, 0.2588, 0.7525], ["Al", 0.2188, 0.7908, 0.8518], ["N", 0.1097, 0.7345, 0.6882], ["O", 0.0149, 0.0173, 0.6233], ["N", 0.2048, 0.0252, 0.6713], ["P", 0.0682, 0.8664, 0.6827], ["Al", 0.3153, 0.9937, 0.9396], ["Al", 0.1831, 0.0947, 0.7115], ["O", 0.7535, 0.3739, 0.7798], ["P", 0.1362, 0.246, 0.8988], ["Al", 0.3183, 0.4875, 0.6433], ["O", 0.8501, 0.5002, 0.6677], ["N", 0.6213, 0.9125, 0.8169], ["N", 0.2881, 0.325, 0.9156], ["Al", 0.0657, 0.0517, 0.7984], ["N", 0.1079, 0.1162, 0.8758], ["N", 0.0921, 0.595, 0.8578], ["N", 0.2506, 0.5694, 0.6724], ["Al", 0.1926, 0.1745, 0.6445], ["O", 0.3738, 0.6749, 0.6227], ["O", 0.8947, 0.0519, 0.6671], ["P", 0.1688, 0.4854, 0.787], ["O", 0.3396, 0.6883, 0.9663], ["O", 0.9896, 0.0285, 0.9652], ["O", 0.8682, 0.5425, 0.9241], ["N", 0.5627, 0.138, 0.8331], ["Al", 0.9585, 0.5377, 0.827], ["O", 0.4889, 0.9849, 0.624], ["Al", 0.3186, 0.9825, 0.6431], ["O", 0.8449, 0.1754, 0.6262], ["O", 0.2996, 0.842, 0.817], ["P", 0.2216, 0.053, 0.8764], ["O", 0.5987, 0.7761, 0.771], ["P", 0.3203, 0.3246, 0.9489], ["P", 0.1266, 0.5035, 0.8809], ["Al", 0.0378, 0.1932, 0.8459], ["O", 0.871, 0.1786, 0.9657], ["N", 0.6927, 0.3519, 0.6249], ["O", 0.2791, 0.4859, 0.8087], ["P", 0.7298, 0.2475, 0.8386], ["O", 0.0878, 0.9032, 0.7955], ["O", 0.8354, 0.6353, 0.6228], ["Al", 0.4812, 0.932, 0.8315], ["O", 0.0771, 0.5105, 0.7172], ["O", 0.0334, 0.9123, 0.7115], ["N", 0.5023, 0.3612, 0.8189], ["N", 0.7862, 0.1123, 0.7827], ["Al", 0.1509, 0.3875, 0.6924], ["O", 0.5268, 0.2632, 0.745], ["Al", 0.6102, 0.9522, 0.769], ["O", 0.1833, 0.8709, 0.9643], ["P", 0.004, 0.1737, 0.9519], ["O", 0.5343, 0.7555, 0.9195], ["O", 0.3416, 0.7504, 0.7136], ["O", 0.6379, 0.5351, 0.9208], ["P", 0.8304, 0.4902, 0.6356], ["O", 0.1781, 0.3263, 0.6211], ["O", 0.0065, 0.504, 0.9632], ["Al", 0.191, 0.6635, 0.7401], ["O", 0.6236, 0.5503, 0.7745], ["Al", 0.3385, 0.3579, 0.8038], ["O", 0.2568, 0.3296, 0.6678], ["O", 0.9792, 0.5078, 0.6226], ["Al", 0.855, 0.9002, 0.646], ["N", 0.1596, 0.3082, 0.965], ["O", 0.4724, 0.4954, 0.6251], ["O", 0.2689, 0.6162, 0.7675], ["Al", 0.8858, 0.3071, 0.7722], ["O", 0.5051, 0.0838, 0.7103], ["N", 0.3301, 0.1819, 0.9612], ["P", 0.6667, 0.6925, 0.7581], ["O", 0.4953, 0.0002, 0.9664], ["O", 0.834, 0.7805, 0.7601], ["Al", 0.2672, 0.9234, 0.7858], ["Al", 0.9648, 0.7455, 0.776], ["O", 0.1664, 0.2139, 0.8184], ["O", 0.1448, 0.8983, 0.8626], ["Al", 0.4113, 0.7759, 0.8972], ["P", 0.7326, 0.5144, 0.9435], ["O", 0.7909, 0.2659, 0.734], ["P", 0.0317, 0.5844, 0.9318], ["O", 0.8785, 0.628, 0.8064], ["N", 0.0813, 0.3437, 0.7655], ["N", 0.7779, 0.6592, 0.9629], ["P", 0.7766, 0.0453, 0.8137], ["O", 0.6331, 0.8197, 0.9665], ["O", 0.984, 0.3135, 0.6716], ["N", 0.4492, 0.4803, 0.9625], ["O", 0.3855, 0.8846, 0.9222], ["N", 0.9951, 0.1757, 0.9192], ["Al", 0.7137, 0.3799, 0.7435], ["Al", 0.6906, 0.4686, 0.8028], ["P", 0.8625, 0.1738, 0.6596], ["O", 0.6492, 0.9546, 0.7289], ["N", 0.1593, 0.2542, 0.7183], ["O", 0.9119, 0.0202, 0.821], ["O", 0.339, 0.1005, 0.8051], ["N", 0.4477, 0.9893, 0.7642], ["P", 0.4378, 0.1961, 0.8298], ["Al", 0.9474, 0.5501, 0.7007], ["O", 0.1263, 0.76, 0.76], ["P", 0.2568, 0.7147, 0.6829], ["N", 0.0241, 0.4718, 0.7989]]}, "structure_after_r2scan": {"lattice_angstrom": [[9.228, 5.328, 0.0], [-9.228, 5.328, 0.0], [0.0, 0.0, 46.595]], "sites_fractional": [["Si", 0.9996, 0.5001, 0.5872], ["Si", 0.1693, 0.8315, 0.5884], ["Si", 0.0061, 0.0007, 0.5875], ["Si", 0.1694, 0.3308, 0.5862], ["Si", 0.3407, 0.6655, 0.5876], ["Si", 0.3369, 0.1632, 0.5876], ["Si", 0.4964, 0.4957, 0.5905], ["Si", 0.674, 0.8336, 0.5881], ["Si", 0.5014, 0.9969, 0.5882], ["Si", 0.6697, 0.3328, 0.589], ["Si", 0.8335, 0.6577, 0.5872], ["Si", 0.8364, 0.167, 0.5897], ["C", 0.1706, 0.665, 0.5754], ["C", 0.3365, 0.9979, 0.5742], ["C", 0.1704, 0.1642, 0.5739], ["C", 0.3346, 0.4984, 0.5738], ["C", 0.5064, 0.8337, 0.5748], ["C", 0.5015, 0.3321, 0.5757], ["C", 0.6674, 0.6634, 0.5761], ["C", 0.8384, 0.0019, 0.5753], ["C", 0.6688, 0.164, 0.576], ["C", 0.8346, 0.4968, 0.5726], ["C", 0.0001, 0.83, 0.5753], ["C", 0.0006, 0.332, 0.5754], ["Si", 0.1673, 0.6662, 0.5344], ["Si", 0.3342, 0.9999, 0.534], ["Si", 0.1676, 0.1661, 0.5337], ["Si", 0.3337, 0.4998, 0.5339], ["Si", 0.5013, 0.8336, 0.5341], ["Si", 0.5002, 0.3334, 0.5348], ["Si", 0.6662, 0.6655, 0.5347], ["Si", 0.834, 0.0006, 0.5343], ["Si", 0.6671, 0.1662, 0.5347], ["Si", 0.8332, 0.4994, 0.5334], ["Si", 0.9998, 0.8325, 0.5343], ["Si", 0.9994, 0.333, 0.5343], ["C", 0.1667, 0.5, 0.5207], ["C", 0.3333, 0.8333, 0.5207], ["C", 0.1667, 1.0, 0.5207], ["C", 0.3333, 0.3333, 0.5207], ["C", 0.5, 0.6667, 0.5207], ["C", 0.5, 0.1667, 0.5207], ["C", 0.6667, 0.5, 0.5207], ["C", 0.8333, 0.8333, 0.5207], ["C", 0.6667, 1.0, 0.5207], ["C", 0.8333, 0.3333, 0.5207], ["C", 0.0, 0.6667, 0.5207], ["C", 0.0, 0.1667, 0.5207], ["Si", 0.1667, 0.5, 0.4801], ["Si", 0.3333, 0.8333, 0.4801], ["Si", 0.1667, 1.0, 0.4801], ["Si", 0.3333, 0.3333, 0.4801], ["Si", 0.5, 0.6667, 0.4801], ["Si", 0.5, 0.1667, 0.4801], ["Si", 0.6667, 0.5, 0.4801], ["Si", 0.8333, 0.8333, 0.4801], ["Si", 0.6667, 1.0, 0.4801], ["Si", 0.8333, 0.3333, 0.4801], ["Si", 0.0, 0.6667, 0.4801], ["Si", 0.0, 0.1667, 0.4801], ["C", 0.1667, 0.6667, 0.4665], ["C", 0.3333, 0.0, 0.4665], ["C", 0.1667, 0.1667, 0.4665], ["C", 0.3333, 0.5, 0.4665], ["C", 0.5, 0.8333, 0.4665], ["C", 0.5, 0.3333, 0.4665], ["C", 0.6667, 0.6667, 0.4665], ["C", 0.8333, 0.0, 0.4665], ["C", 0.6667, 0.1667, 0.4665], ["C", 0.8333, 0.5, 0.4665], ["C", 0.0, 0.8333, 0.4665], ["C", 0.0, 0.3333, 0.4665], ["Si", 0.1667, 0.6667, 0.426], ["Si", 0.3333, 0.0, 0.426], ["Si", 0.1667, 0.1667, 0.426], ["Si", 0.3333, 0.5, 0.426], ["Si", 0.5, 0.8333, 0.426], ["Si", 0.5, 0.3333, 0.426], ["Si", 0.6667, 0.6667, 0.426], ["Si", 0.8333, 0.0, 0.426], ["Si", 0.6667, 0.1667, 0.426], ["Si", 0.8333, 0.5, 0.426], ["Si", 0.0, 0.8333, 0.426], ["Si", 0.0, 0.3333, 0.426], ["C", 1.0, 0.5, 0.4126], ["C", 0.1667, 0.8333, 0.4126], ["C", 0.0, 0.0, 0.4126], ["C", 0.1667, 0.3333, 0.4126], ["C", 0.3333, 0.6667, 0.4126], ["C", 0.3333, 0.1667, 0.4126], ["C", 0.5, 0.5, 0.4126], ["C", 0.6667, 0.8333, 0.4126], ["C", 0.5, 1.0, 0.4126], ["C", 0.6667, 0.3333, 0.4126], ["C", 0.8333, 0.6667, 0.4126], ["C", 0.8333, 0.1667, 0.4126], ["Si", 1.0, 0.5, 0.372], ["Si", 0.1667, 0.8333, 0.372], ["Si", 0.0, 0.0, 0.372], ["Si", 0.1667, 0.3333, 0.372], ["Si", 0.3333, 0.6667, 0.372], ["Si", 0.3333, 0.1667, 0.372], ["Si", 0.5, 0.5, 0.372], ["Si", 0.6667, 0.8333, 0.372], ["Si", 0.5, 1.0, 0.372], ["Si", 0.6667, 0.3333, 0.372], ["Si", 0.8333, 0.6667, 0.372], ["Si", 0.8333, 0.1667, 0.372], ["C", 0.1667, 0.6667, 0.3585], ["C", 0.3333, 0.0, 0.3585], ["C", 0.1667, 0.1667, 0.3585], ["C", 0.3333, 0.5, 0.3585], ["C", 0.5, 0.8333, 0.3585], ["C", 0.5, 0.3333, 0.3585], ["C", 0.6667, 0.6667, 0.3585], ["C", 0.8333, 0.0, 0.3585], ["C", 0.6667, 0.1667, 0.3585], ["C", 0.8333, 0.5, 0.3585], ["C", 0.0, 0.8333, 0.3585], ["C", 0.0, 0.3333, 0.3585], ["H", 0.1667, 0.6667, 0.3355], ["H", 0.3333, 0.0, 0.3355], ["H", 0.1667, 0.1667, 0.3355], ["H", 0.3333, 0.5, 0.3355], ["H", 0.5, 0.8333, 0.3355], ["H", 0.5, 0.3333, 0.3355], ["H", 0.6667, 0.6667, 0.3355], ["H", 0.8333, 0.0, 0.3355], ["H", 0.6667, 0.1667, 0.3355], ["H", 0.8333, 0.5, 0.3355], ["H", 0.0, 0.8333, 0.3355], ["H", 0.0, 0.3333, 0.3355], ["Si", 0.0003, 0.5035, 0.9995], ["Si", 0.1672, 0.8394, 0.9983], ["Si", 0.9973, 0.0012, 0.0012], ["Si", 0.1645, 0.3322, 0.002], ["Si", 0.3303, 0.6688, 0.0004], ["Si", 0.3333, 0.1696, 0.9992], ["Si", 0.4878, 0.4953, 0.9995], ["Si", 0.6593, 0.8308, 0.0014], ["Si", 0.4971, 0.002, 0.0007], ["Si", 0.6673, 0.3392, 0.9969], ["Si", 0.8218, 0.6652, 0.9986], ["Si", 0.8353, 0.168, 0.0007], ["C", 0.1638, 0.6701, 0.0128], ["C", 0.3323, 0.0039, 0.0135], ["C", 0.165, 0.1656, 0.0147], ["C", 0.3276, 0.5005, 0.0143], ["C", 0.4971, 0.8363, 0.0146], ["C", 0.4999, 0.3353, 0.0131], ["C", 0.6578, 0.664, 0.0137], ["C", 0.8292, 0.9989, 0.0139], ["C", 0.6676, 0.1706, 0.0114], ["C", 0.8333, 0.5031, 0.0124], ["C", 0.9952, 0.8324, 0.0116], ["C", 0.9987, 0.336, 0.0136], ["Si", 0.1659, 0.6674, 0.0536], ["Si", 0.3329, 0.0008, 0.0538], ["Si", 0.167, 0.1661, 0.0545], ["Si", 0.3325, 0.5001, 0.0543], ["Si", 0.4993, 0.8337, 0.0544], ["Si", 0.5004, 0.3338, 0.0536], ["Si", 0.6646, 0.6654, 0.054], ["Si", 0.8322, 0.9995, 0.0543], ["Si", 0.667, 0.1678, 0.0533], ["Si", 0.8331, 0.5006, 0.0533], ["Si", 0.9991, 0.8327, 0.0532], ["Si", 1.0, 0.3343, 0.0542], ["C", 0.1667, 0.5, 0.0674], ["C", 0.3333, 0.8333, 0.0674], ["C", 0.1667, 1.0, 0.0674], ["C", 0.3333, 0.3333, 0.0674], ["C", 0.5, 0.6667, 0.0674], ["C", 0.5, 0.1667, 0.0674], ["C", 0.6667, 0.5, 0.0674], ["C", 0.8333, 0.8333, 0.0674], ["C", 0.6667, 1.0, 0.0674], ["C", 0.8333, 0.3333, 0.0674], ["C", 0.0, 0.6667, 0.0674], ["C", 0.0, 0.1667, 0.0674], ["Si", 0.1667, 0.5, 0.1081], ["Si", 0.3333, 0.8333, 0.1081], ["Si", 0.1667, 1.0, 0.1081], ["Si", 0.3333, 0.3333, 0.1081], ["Si", 0.5, 0.6667, 0.1081], ["Si", 0.5, 0.1667, 0.1081], ["Si", 0.6667, 0.5, 0.1081], ["Si", 0.8333, 0.8333, 0.1081], ["Si", 0.6667, 1.0, 0.1081], ["Si", 0.8333, 0.3333, 0.1081], ["Si", 0.0, 0.6667, 0.1081], ["Si", 0.0, 0.1667, 0.1081], ["C", 0.1667, 0.6667, 0.1216], ["C", 0.3333, 0.0, 0.1216], ["C", 0.1667, 0.1667, 0.1216], ["C", 0.3333, 0.5, 0.1216], ["C", 0.5, 0.8333, 0.1216], ["C", 0.5, 0.3333, 0.1216], ["C", 0.6667, 0.6667, 0.1216], ["C", 0.8333, 0.0, 0.1216], ["C", 0.6667, 0.1667, 0.1216], ["C", 0.8333, 0.5, 0.1216], ["C", 0.0, 0.8333, 0.1216], ["C", 0.0, 0.3333, 0.1216], ["Si", 0.1667, 0.6667, 0.1621], ["Si", 0.3333, 0.0, 0.1621], ["Si", 0.1667, 0.1667, 0.1621], ["Si", 0.3333, 0.5, 0.1621], ["Si", 0.5, 0.8333, 0.1621], ["Si", 0.5, 0.3333, 0.1621], ["Si", 0.6667, 0.6667, 0.1621], ["Si", 0.8333, 0.0, 0.1621], ["Si", 0.6667, 0.1667, 0.1621], ["Si", 0.8333, 0.5, 0.1621], ["Si", 0.0, 0.8333, 0.1621], ["Si", 0.0, 0.3333, 0.1621], ["C", 1.0, 0.5, 0.1755], ["C", 0.1667, 0.8333, 0.1755], ["C", 0.0, 0.0, 0.1755], ["C", 0.1667, 0.3333, 0.1755], ["C", 0.3333, 0.6667, 0.1755], ["C", 0.3333, 0.1667, 0.1755], ["C", 0.5, 0.5, 0.1755], ["C", 0.6667, 0.8333, 0.1755], ["C", 0.5, 1.0, 0.1755], ["C", 0.6667, 0.3333, 0.1755], ["C", 0.8333, 0.6667, 0.1755], ["C", 0.8333, 0.1667, 0.1755], ["Si", 1.0, 0.5, 0.2161], ["Si", 0.1667, 0.8333, 0.2161], ["Si", 0.0, 0.0, 0.2161], ["Si", 0.1667, 0.3333, 0.2161], ["Si", 0.3333, 0.6667, 0.2161], ["Si", 0.3333, 0.1667, 0.2161], ["Si", 0.5, 0.5, 0.2161], ["Si", 0.6667, 0.8333, 0.2161], ["Si", 0.5, 1.0, 0.2161], ["Si", 0.6667, 0.3333, 0.2161], ["Si", 0.8333, 0.6667, 0.2161], ["Si", 0.8333, 0.1667, 0.2161], ["C", 0.1667, 0.6667, 0.2297], ["C", 0.3333, 0.0, 0.2297], ["C", 0.1667, 0.1667, 0.2297], ["C", 0.3333, 0.5, 0.2297], ["C", 0.5, 0.8333, 0.2297], ["C", 0.5, 0.3333, 0.2297], ["C", 0.6667, 0.6667, 0.2297], ["C", 0.8333, 0.0, 0.2297], ["C", 0.6667, 0.1667, 0.2297], ["C", 0.8333, 0.5, 0.2297], ["C", 0.0, 0.8333, 0.2297], ["C", 0.0, 0.3333, 0.2297], ["H", 0.1667, 0.6667, 0.2526], ["H", 0.3333, 0.0, 0.2526], ["H", 0.1667, 0.1667, 0.2526], ["H", 0.3333, 0.5, 0.2526], ["H", 0.5, 0.8333, 0.2526], ["H", 0.5, 0.3333, 0.2526], ["H", 0.6667, 0.6667, 0.2526], ["H", 0.8333, 0.0, 0.2526], ["H", 0.6667, 0.1667, 0.2526], ["H", 0.8333, 0.5, 0.2526], ["H", 0.0, 0.8333, 0.2526], ["H", 0.0, 0.3333, 0.2526], ["O", 0.356, 0.84, 0.6643], ["Al", 0.6832, 0.0983, 0.7116], ["Al", 0.5041, 0.8264, 0.6437], ["N", 0.8344, 0.1595, 0.8396], ["O", 0.3072, 0.3072, 0.7663], ["O", 0.286, 0.0407, 0.7363], ["O", 0.7189, 0.1268, 0.6741], ["O", 0.2634, 0.0291, 0.9093], ["O", 0.4043, 0.8347, 0.8646], ["O", 0.0322, 0.4523, 0.9101], ["O", 0.5762, 0.7925, 0.6741], ["N", 0.1084, 0.3312, 0.8734], ["N", 0.3756, 0.15, 0.8609], ["O", 0.9285, 0.7998, 0.6646], ["N", 0.7778, 0.3891, 0.8406], ["O", 0.0668, 0.0807, 0.7626], ["N", 0.6764, 0.3576, 0.9604], ["O", 0.2825, 0.5819, 0.8922], ["Al", 0.6015, 0.6473, 0.9421], ["O", 0.179, 0.8406, 0.6226], ["Al", 0.4846, 0.8295, 0.949], ["O", 0.3234, 0.1409, 0.6233], ["O", 0.6082, 0.6515, 0.7262], ["O", 0.6892, 0.8482, 0.6242], ["P", 0.4447, 0.0783, 0.7401], ["O", 0.826, 0.5212, 0.7264], ["Al", 0.5539, 0.77, 0.7104], ["P", 0.1552, 0.2409, 0.7524], ["Al", 0.2215, 0.7745, 0.8523], ["N", 0.1083, 0.7217, 0.6877], ["O", 0.014, 0.0115, 0.6233], ["N", 0.2044, 0.0141, 0.6714], ["P", 0.0676, 0.8548, 0.6826], ["Al", 0.3253, 0.9784, 0.9405], ["Al", 0.1851, 0.08, 0.7114], ["O", 0.7538, 0.3559, 0.7796], ["P", 0.1392, 0.2358, 0.8993], ["Al", 0.3173, 0.4773, 0.6433], ["O", 0.8479, 0.494, 0.6676], ["N", 0.6237, 0.8945, 0.817], ["N", 0.2902, 0.3189, 0.9158], ["Al", 0.067, 0.0341, 0.7985], ["N", 0.1201, 0.1083, 0.8762], ["N", 0.092, 0.5799, 0.858], ["N", 0.2504, 0.5578, 0.6722], ["Al", 0.1905, 0.1642, 0.6443], ["O", 0.3718, 0.669, 0.6225], ["O", 0.8933, 0.0428, 0.6669], ["P", 0.1681, 0.4678, 0.787], ["O", 0.3403, 0.6807, 0.9662], ["O", 0.9922, 0.0225, 0.9655], ["O", 0.87, 0.5313, 0.9243], ["N", 0.5638, 0.119, 0.833], ["Al", 0.9578, 0.5204, 0.8274], ["O", 0.4864, 0.9777, 0.624], ["Al", 0.3187, 0.9741, 0.6431], ["O", 0.8435, 0.1686, 0.6262], ["O", 0.2988, 0.8217, 0.817], ["P", 0.2322, 0.0425, 0.8778], ["O", 0.6004, 0.7581, 0.7712], ["P", 0.3197, 0.3223, 0.9493], ["P", 0.1284, 0.4906, 0.8811], ["Al", 0.0406, 0.1773, 0.8462], ["O", 0.8729, 0.1726, 0.9653], ["N", 0.6915, 0.3477, 0.6246], ["O", 0.2788, 0.4677, 0.8086], ["P", 0.7312, 0.2294, 0.8393], ["O", 0.0877, 0.8851, 0.7957], ["O", 0.8312, 0.63, 0.6227], ["Al", 0.481, 0.9116, 0.8311], ["O", 0.0758, 0.4962, 0.717], ["O", 0.0333, 0.8986, 0.7116], ["N", 0.503, 0.3418, 0.8179], ["N", 0.7875, 0.0937, 0.7828], ["Al", 0.1502, 0.3747, 0.6924], ["O", 0.5268, 0.2436, 0.7454], ["Al", 0.6105, 0.9328, 0.7685], ["O", 0.1825, 0.8625, 0.9639], ["P", 0.0048, 0.1647, 0.9522], ["O", 0.5389, 0.7434, 0.9193], ["O", 0.3401, 0.736, 0.7137], ["O", 0.6386, 0.5234, 0.9207], ["P", 0.8283, 0.4858, 0.6355], ["O", 0.1779, 0.3218, 0.621], ["O", 0.0059, 0.4954, 0.9635], ["Al", 0.1904, 0.646, 0.7401], ["O", 0.6226, 0.5306, 0.7736], ["Al", 0.3384, 0.3407, 0.8035], ["O", 0.2551, 0.3178, 0.6675], ["O", 0.9773, 0.5048, 0.6225], ["Al", 0.8533, 0.8909, 0.6459], ["N", 0.16, 0.3028, 0.9647], ["O", 0.4721, 0.491, 0.6247], ["O", 0.2677, 0.5973, 0.7673], ["Al", 0.8845, 0.2896, 0.7721], ["O", 0.504, 0.0646, 0.7106], ["N", 0.3365, 0.1839, 0.9617], ["P", 0.667, 0.6743, 0.7577], ["O", 0.4867, 0.991, 0.9653], ["O", 0.8343, 0.7611, 0.7597], ["Al", 0.2663, 0.9029, 0.7858], ["Al", 0.9652, 0.7279, 0.7762], ["O", 0.1678, 0.1962, 0.8186], ["O", 0.1567, 0.8888, 0.864], ["Al", 0.4157, 0.76, 0.897], ["P", 0.7341, 0.5061, 0.9434], ["O", 0.79, 0.2463, 0.7341], ["P", 0.032, 0.5715, 0.9327], ["O", 0.8773, 0.6091, 0.8063], ["N", 0.0799, 0.326, 0.7655], ["N", 0.7765, 0.6484, 0.9628], ["P", 0.7793, 0.0274, 0.8139], ["O", 0.6354, 0.8148, 0.9663], ["O", 0.9831, 0.3043, 0.6713], ["N", 0.4499, 0.4768, 0.9624], ["O", 0.3872, 0.8679, 0.9215], ["N", 0.9972, 0.1602, 0.9192], ["Al", 0.7131, 0.3607, 0.7432], ["Al", 0.6909, 0.452, 0.8018], ["P", 0.8614, 0.1648, 0.6594], ["O", 0.6497, 0.9371, 0.7288], ["N", 0.158, 0.2379, 0.7182], ["O", 0.9131, 0.0022, 0.8211], ["O", 0.3386, 0.0798, 0.8058], ["N", 0.4471, 0.9694, 0.7643], ["P", 0.4408, 0.1786, 0.8295], ["Al", 0.9466, 0.5373, 0.7003], ["O", 0.1259, 0.742, 0.7601], ["P", 0.2563, 0.7026, 0.6829], ["N", 0.0237, 0.4543, 0.7992]]}, "definitions": "The barrier for holes is the channel's valence edge less the insulator's, and that for electrons is the insulator's conduction edge less the channel's. By our own rule, the glass's valence edge passes over one filled level for every 20 anions, which in oxides usually puts it 0.2 to 0.7 eV under the highest, and with nitrogen can put it further. Its conduction edge passes over up to as many empty levels that are spread over fewer than ten atoms.", "run_times": ["r²SCAN and HSE06 on the channel's crystal (8 atoms): 8 s on 16 vCPUs (Intel Xeon).", "melt, quench and vibrations of the glass with PET-MAD, 6 runs (119 atoms): 1,850 to 2,402 s each on 4 vCPUs (AMD EPYC).", "r²SCAN relaxation of the glass in the DFT code, with no result: 1,349 s on 16 vCPUs (Intel Xeon).", "r²SCAN relaxation of the glass in the DFT code, 5 runs (119 atoms): 199 to 255 s each on 16 vCPUs (AMD EPYC, Intel Xeon).", "levels of the glass in the DFT code, once with HSE06 and twice with dielectric-dependent PBE0, 5 runs (119 atoms): 127 to 495 s each on 16 vCPUs (AMD EPYC, Intel Xeon).", "melt and quench of the insulator on the channel with PET-MAD, 10 runs (298 atoms): 1,329 to 3,364 s each on 16 vCPUs (AMD EPYC).", "r²SCAN relaxation of the stack in the DFT code, 10 runs (394 atoms): 224 to 762 s each on 16 vCPUs (AMD EPYC, Intel Xeon)."]}